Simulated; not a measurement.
{"formula": "La2IrB10", "space_group": "Pbam", "property": "Bader charges", "method": {"name": "r²SCAN, with Bader's analysis of the density", "program": "our DFT code", "known_error": "In our tests on over 100 crystals, our DFT code's and VASP's mean charges of an element differed by 0.01 e in the median, and by about 0.3 e at most, in perchlorates, where our DFT code's match a calculation with all the electrons."}, "notes": ["Sites are numbered by element in the order of the structure's list, and are given only where an element's atoms differ by 0.05 e or more.", "A Bader charge is not an oxidation state: in a salt it's usually smaller, and in an alloy it also counts how the atoms share the space.", "Our own script averages the atoms' charges, and gives any maximum of the density on a bond between two like atoms of a non-metal or metalloid to those atoms.", "Electrons between the atoms, as in an electride, count as an atom's unless the density has a maximum there.", "The values leave out spin–orbit coupling."], "values": {"mean_charges_e": {"La": 1.75, "Ir": -0.58, "B": -0.29}, "charges_of_unlike_sites_e": {"B1": -0.27, "B2": -0.29, "B3": -0.35, "B4": -0.28}, "mean_basin_volumes_Å3": {"La": 18.8, "Ir": 17.7, "B": 8.6}}, "structure": {"cell": {"a": 5.779, "b": 11.531, "c": 4.252}, "sites": [["La", "4g", 0.2094, 0.3664, 0], ["Ir", "2b", 0, 0, 0.5], ["B", "4h", 0.0553, 0.1924, 0.5], ["B", "4h", 0.1201, 0.5435, 0.5], ["B", "4h", 0.1395, 0.6967, 0.5], ["B", "8i", 0.2167, 0.1176, 0.201]], "relaxed_in": "r²SCAN", "starting_structure": "a calculated one from the Alexandria database"}, "ground_state": {"method": "r²SCAN", "program": "our DFT code", "energy_above_hull_meV_per_atom": 0, "magnetic_order": "none"}, "run_times": {"this_property": ["Our DFT code, r²SCAN single point with Bader charges (26 atoms, 288 k-points): 25 s on 16 vCPUs (AMD EPYC)."]}}